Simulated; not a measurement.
{"formula": "Rb3ZnSn4", "space_group": "Pmmn", "property": "Bader charges", "method": {"name": "r²SCAN, with Bader's analysis of the density", "program": "our DFT code", "known_error": "In our tests on over 100 crystals, our DFT code's and VASP's mean charges of an element differed by 0.01 e in the median, and by about 0.3 e at most, in perchlorates, where our DFT code's match a calculation with all the electrons."}, "notes": ["A Bader charge is not an oxidation state: in a salt it's usually smaller, and in an alloy it also counts how the atoms share the space.", "Our own script averages the atoms' charges, and gives any maximum of the density on a bond between two like atoms of a non-metal or metalloid to those atoms.", "Electrons between the atoms, as in an electride, count as an atom's unless the density has a maximum there.", "The values leave out spin–orbit coupling."], "values": {"mean_charges_e": {"Rb": 0.74, "Zn": -0.19, "Sn": -0.51}, "mean_basin_volumes_Å3": {"Rb": 32.9, "Zn": 24.6, "Sn": 46.8}}, "structure": {"origin_choice": 2, "cell": {"a": 7.219, "b": 13.531, "c": 6.36}, "sites": [["Rb", "2a", 0.25, 0.25, 0.05], ["Rb", "4e", 0.25, 0.0107, 0.6673], ["Zn", "2b", 0.25, 0.75, 0.8098], ["Sn", "4e", 0.25, 0.6339, 0.1632], ["Sn", "4f", 0.5262, 0.25, 0.5354]], "relaxed_in": "r²SCAN", "starting_structure": "a calculated one from the Alexandria database"}, "ground_state": {"method": "r²SCAN", "program": "our DFT code", "energy_above_hull_meV_per_atom": 31, "magnetic_order": "none"}, "run_times": {"this_property": ["Our DFT code, r²SCAN single point with Bader charges (16 atoms, 150 k-points): 14 s on 16 vCPUs (AMD EPYC)."]}}